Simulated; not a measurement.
{"formula": "CrCoNi2", "space_group": "I-4m2", "property": "plasma frequency and Fermi velocity", "method": {"name": "r²SCAN", "program": "The DFT code and BoltzTraP2 26.3.1", "known_error": "In our tests on 28 metals, its plasma frequencies missed the measured ones by 13% in the median and were mostly too high, most of all in the magnets Fe and FeSn, at 1.7 and 2.6 times the measured."}, "notes": ["BoltzTraP2 interpolated the bands from 399 irreducible k-points. The sums over the Fermi surface are at 300 K, without spin–orbit coupling. The plasma frequency is Drude's, unscreened. All electrons are taken to have one mean free path λ, which isn't calculated. Correlations that make electrons heavier are left out.", "These are the figures of the magnetic order that is given, and can change much with that order.", "The remaining notes are on the crystal's structure and ground state.", "r²SCAN puts the magnetic metals Cr, Fe and Co too low in energy beside many of their compounds, so one that has been made can seem unstable, most of all where that element is among its competing phases.", "r²SCAN can give a metal moments that are too large, or that the real one lacks, and can choose the wrong order."], "structure": {"cell": {"a": 3.505, "c": 7.169}, "sites": [["Cr", "2a", 0, 0, 0], ["Co", "2c", 0, 0.5, 0.25], ["Ni", "2b", 0, 0, 0.5], ["Ni", "2d", 0, 0.5, 0.75]], "relaxed_in": "r²SCAN", "starting_structure": "a calculated one from the Alexandria database"}, "values": {"plasma_frequency_eV": 4.61, "rms_fermi_velocity_1e5_m_per_s": 3.09, "resistivity_times_mean_free_path_1e-16_ohm_m2": 8.07, "lowest_plasma_frequency_eV": 4.26, "highest_plasma_frequency_eV": 4.77, "resistivity_times_mean_free_path_along_best_axis_1e-16_ohm_m2": 7.21, "resistivity_times_mean_free_path_along_worst_axis_1e-16_ohm_m2": 10.6, "spin_polarisation_of_current_percent": 6}, "ground_state": {"method": "r²SCAN", "program": "dft", "energy_above_hull_meV_per_atom": 110, "magnetic_order": "ferrimagnetic"}, "notes_on_the_results": {"notes": ["The plasma frequency is 4.77 eV in the ab plane and 4.26 along c, with a root mean square of 4.61.", "The resistivity times λ is 7.21 × 10⁻¹⁶ Ω m² in the ab plane and 10.6 along c, with a harmonic mean of 8.07.", "The mean plasma frequency is 3.35 eV for the majority spin and 3.17 eV for the minority spin, which add in squares. In these sums the two spins have 0.77 and 0.17 states per eV and atom, with root-mean-square velocities of 2.47 and 5.05 × 10⁵ m/s. With one relaxation time, the current's spin polarisation is 6%, in favour of the majority spin."]}, "run_times": {"this_property": ["r²SCAN single point with band energies (4 atoms, 4,800 k-points, bands at 153 k-points, spin-polarised): 51 s on 4 vCPUs (AMD EPYC).", "r²SCAN single point with band energies, 2 runs (4 atoms, 4,800 k-points, spin-polarised): 23 s (bands at 399 k-points) and 23 s (bands at 320 k-points) on 16 vCPUs (AMD EPYC).", "BoltzTraP2, band interpolation and Boltzmann transport, 2 runs (4 atoms, 9 bands): 10 s (153 irreducible k-points) and 13 s (399 irreducible k-points) on 4 vCPUs (AMD EPYC).", "Together these used 17 vCPU-minutes."]}}